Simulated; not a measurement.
{"subject": "Segregation of In to the coincidence interface of Ru(0001) with Al-terminated α-Al2O3(0001)", "series": ["Guests at the coincidence interface of Ru(0001) with Al-terminated α-Al2O3(0001), in which the guest changes", "In at the interfaces of Ru (hcp), in which the other material or the faces that meet changes"], "method": "Plane-wave PAW r²SCAN, at a cutoff of 540 eV, with no spin–orbit coupling, zero-point energy or entropy. The periodic cell has 164 sites and one guest for every 0.76 nm² of the interface, 9.4 Å from its images. Its size is fixed, and its second interface, whose atoms are held, is 14.9 Å away across the Ru. The learned potential PET-MAD proposed forms at the interface from 19 starts. r²SCAN relaxed 4 of those forms, mostly the likeliest to be lowest. The perfect crystal, in a cell of 96 sites, was searched likewise. The starts had the guest both on sites and in holes, and an atom that it replaces goes to the perfect crystal. A guest beside a vacancy wasn't tried, and a large one may lie lower there. Nor was it tried on the sites of the Al2O3 or inside that, where it may lie lower. Relaxations ran to 0.015 eV/Å, looser than the program's default, on 6 k-points with a Gaussian smearing of 0.25 eV. Each energy is a single point on 31 k-points, at a smearing of 0.15 eV, with a search for lower electronic states, extrapolated to no smearing. In those the program solves a few k-points and interpolates to the rest, which isn't its default, and the search's trials take a coarser mesh. The other cells' meshes are about as dense. The other methods are such single points on r²SCAN's lowest structures, scaled to their own volume of Ru: PBEsol (510 eV, lengths × 0.9954) and RPBE (510 eV, lengths × 1.0116). Neighbours are an element's atoms up to 1.25 times as far as its nearest. A segregation energy is a form's energy less that of the guest's lowest form in the perfect crystal, so a negative one means that the interface binds it. Whether the guest would dissolve or precipitate isn't tested.", "known_errors": "In our tests on 6 cases at interfaces, twice the area moved the lowest segregation energy by 0.04 eV on average (8% of the mean size, and at most 0.11 eV), and the change in the work of separation by 0.07 eV on average (8% of the mean size, and at most 0.18 eV). Harder searches on other potentials found a form over 0.05 eV lower, in the bulk or at the interface, in none of 20 random cases, and on the faces in 4 of 20. None of those tests had a compound wire or SiO2. ", "lab_check": "Too few measurements could be compared to pass or fail our segregation energies at interfaces. Against the only one, a loosely measured enthalpy at Al's interface with Al₂O₃, r²SCAN bound the guest too weakly, by 57% of the measured size.", "clean_interface": {"method": "r²SCAN", "surface_cells_of_wire_and_partner": [3, 1], "angle_between_their_shortest_lattice_vectors_deg": 30.0, "wire_strain_percent": 0, "partner_principal_strains_percent": [-1.6, -1.6], "wire_thickness_A": 14.9, "partner_thickness_A": 9.7, "wire_atoms_in_a_full_layer": 12, "wire_atoms_added_at_the_interface": 0, "wires_outer_layers": [{"atoms": 12, "spacing_from_the_partners_first_layer_A": 1.98}], "pairs_across_the_interface": {"Ru-Al": {"shortest_A": 2.57, "within_3.2_A": {"pairs_per_nm2": 15.8, "mean_A": 2.57}}, "Ru-O": {"shortest_A": 2.3, "within_2.54_A": {"pairs_per_nm2": 15.8, "mean_A": 2.3}}}, "work_of_separation_J_m2": 1.55, "work_of_parting_one_layer_within_the_wire_J_m2": 6.49, "found_by": "learned potentials' searches over translations and the number of the wire's atoms, with the lowest forms relaxed in r²SCAN. The orientation and termination were chosen, and the interface was kept sharp.", "works_between_the_materials": "They're of this form in a slab with the oxide's far face bare, since a second interface raises them."}, "doubts": ["Some of these results are doubtful; see the notes after them."], "in_the_perfect_crystal": [{"form": "in place of Ru", "r²SCAN": {"site_without_the_guest": {"neighbours": "12 Ru at a mean 2.67 Å", "Voronoi_volume_A3": 13.5}, "guest_to_neighbours_A": {"Ru": [2.72, 2.72, 2.72, 2.72, 2.72, 2.72, 2.76, 2.76, 2.76, 2.76, 2.76, 2.77]}, "guest_Voronoi_volume_A3": 14.6, "largest_move_of_the_host_A": 0.08, "guest_Bader_charge_e": 0.59}}], "at_the_interface": [{"form": "in place of Ru, 3.0 Å from the plane", "such_places_per_nm2": 5.26, "r²SCAN": {"site_without_the_guest": {"neighbours": "12 Ru at a mean 2.66 Å", "Voronoi_volume_A3": 13.4}, "guest_to_neighbours_A": {"Ru": [2.7, 2.7, 2.7, 2.75, 2.75, 2.75, 2.75, 2.76, 2.76, 2.77, 2.77, 2.77]}, "guest_Voronoi_volume_A3": 14.6, "largest_move_of_the_host_A": 0.15, "guest_Bader_charge_e": 0.66}}, {"form": "in place of Ru, 3.0 Å from the plane", "such_places_per_nm2": 5.26, "r²SCAN": {"site_without_the_guest": {"neighbours": "12 Ru at a mean 2.65 Å", "Voronoi_volume_A3": 13.2}, "guest_to_neighbours_A": {"Ru": [2.67, 2.67, 2.68, 2.72, 2.72, 2.72, 2.75, 2.75, 2.75, 2.75, 2.75, 2.75]}, "guest_Voronoi_volume_A3": 14.3, "guest_Bader_charge_e": 0.66}}, {"form": "in place of Ru, 3.0 Å from the plane", "such_places_per_nm2": 5.26, "r²SCAN": {"site_without_the_guest": {"neighbours": "12 Ru at a mean 2.65 Å", "Voronoi_volume_A3": 13.2}, "guest_to_neighbours_A": {"Ru": [2.68, 2.68, 2.68, 2.72, 2.72, 2.72, 2.75, 2.75, 2.75, 2.75, 2.75, 2.75]}, "guest_Voronoi_volume_A3": 14.3, "guest_Bader_charge_e": 0.66}}], "cohesion": {"method": "The cell is parted between its two materials by 13 Å of vacuum, with a dipole correction, and relaxed. The change in the work of separation is the guest's energy on the faces less that in its lowest form at the interface (Rice and Wang's measure), so a positive one strengthens it and a negative one embrittles it. This is ideal brittle parting, with no plasticity, and it matters only as far as the guest gathers there. r²SCAN relaxed 2 of the potential's forms on the faces. The two materials stay joined at the cell's second interface.", "lab_check": "This sort missed its lab check, of the sign of a guest's effect on adhesion. With the guest in the lowest form that counted on either face, r²SCAN (in some cases r²SCAN+rVV10) had the right sign in 12 of 13 cases where it lowers a measured adhesion, and in 6 of 11 where it raises one (3 of 11 before we found values on oxides' faces unsound, and stopped counting them). With the guest kept on the wire's face those were 9 of 13 and 9 of 11. Most of the measurements are loose, and a bare face can be far more reactive than a real one.", "with_the_guest_on_the_face_of_the_wire": {"form": "in place of Ru, 0.6 Å beyond the outermost plane of the face of Ru", "r²SCAN": {"site_without_the_guest": {"neighbours": "9 Ru at a mean 2.66 Å"}, "guest_off_that_site_A": 0.56, "guest_to_neighbours_A": {"Ru": [2.82, 2.82, 2.83, 2.83, 2.83, 2.83, 3.06, 3.06, 3.06]}, "largest_move_of_the_host_A": 0.07, "guest_Bader_charge_e": 0.39, "change_in_work_function_eV": -0.07, "segregation_energy_eV": -2.53}, "change_in_work_of_separation_eV_per_guest": {"r²SCAN": -2.58, "PBEsol": -2.71, "RPBE": -2.53}, "at_this_coverage": {"r²SCAN": {"J_m2": -0.54, "percent_of_the_clean_work": -35.1}}, "agreement": "The methods agree on the sign. In r²SCAN, PBEsol and RPBE it lowers the work of this parting, which may not be the easiest. They span 0.18 eV, or 7% of the largest."}, "with_the_guest_on_the_face_of_the_other_material": "No value is given. In this cell a guest there can trade electrons with the wire, through the second interface, which it couldn't once they were parted. "}, "structure": {"about": "The lowest form at the interface, relaxed in r²SCAN, in Å, from the guest outwards. The interface is normal to z.", "cell": [[8.113, 4.684, 0.0], [-8.113, 4.684, 0.0], [0.0, 0.0, 24.559]], "atoms": "In 0.00 0.00 0.00; Ru -1.51 -0.87 2.06; Ru 0.00 1.75 2.06; Ru 1.51 -0.88 2.06; Ru -1.38 2.38 -0.08; Ru 1.37 -2.39 -0.08; Ru -1.37 -2.39 -0.08; Ru -2.75 0.00 -0.08; Ru 2.75 0.01 -0.08; Ru 1.38 2.38 -0.08; Ru 0.00 1.58 -2.28; Ru 1.36 -0.79 -2.28; Ru -1.37 -0.79 -2.28; Ru 2.63 1.52 1.97; Ru -2.63 1.51 1.97; Ru 0.00 -3.04 1.97; Ru 2.71 1.56 -2.23; Ru -2.71 1.56 -2.23; Ru 0.00 -3.13 -2.23; Al 0.00 0.00 3.90; Ru 0.00 0.00 -4.35; Ru -4.06 -0.73 1.97; Ru 4.07 -0.73 1.97; O 0.04 1.68 4.31; O -1.47 -0.81 4.31; O 1.43 -0.87 4.31; Ru 4.05 2.34 -0.07; Ru -4.05 2.34 -0.07; Ru 0.00 -4.68 -0.07; Ru 4.06 -0.79 -2.23; Ru -4.06 -0.79 -2.23; Ru 1.36 2.35 -4.37; Ru 1.36 -2.35 -4.37; Ru -2.72 0.00 -4.37; Ru 2.71 0.00 -4.37; Ru -1.36 2.35 -4.38; Ru -1.36 -2.35 -4.37; O 2.57 1.52 4.28; O -2.61 1.47 4.28; O 0.03 -2.99 4.28; Ru -5.41 0.00 -0.08; Ru 5.41 0.00 -0.09; O -4.02 -0.66 4.29; O 1.44 3.81 4.29; O 2.58 -3.16 4.29; Al -1.35 2.34 5.27; Al -1.35 -2.34 5.27; Al 2.70 0.00 5.27; O 4.09 -0.66 4.29; Ru 5.45 1.52 1.97; Ru -5.45 1.53 1.97; Ru 5.40 1.56 -2.23; Ru -5.40 1.56 -2.23; Al 4.05 2.34 3.98; Al -4.05 2.34 3.98; Al 0.00 -4.68 3.98; Al -2.70 0.00 5.54; Al 1.35 2.34 5.54; Al 1.35 -2.34 5.54; Ru 4.05 2.34 -4.37; Ru -4.06 2.34 -4.37; Ru 0.00 -4.68 -4.37; O -1.35 0.88 6.45; O 1.44 0.72 6.45; O -0.09 -1.61 6.45; Ru 0.00 1.56 -6.50; Ru -1.36 -0.78 -6.50; Ru 1.35 -0.78 -6.50; Ru 5.41 0.00 -4.37; Ru -5.41 0.00 -4.37; Ru 6.71 -0.80 1.97; Ru -6.71 -0.80 1.97; O 5.50 1.47 4.29; O -0.09 3.08 6.44; O -2.63 -1.62 6.44; O 2.72 -1.47 6.44; Ru 6.76 -0.77 -2.23; Ru -6.77 -0.77 -2.23; Ru 2.70 1.56 -6.50; Ru -2.70 1.56 -6.50; Ru 0.00 -3.12 -6.50; Al 0.00 0.00 7.39; Al -5.41 0.00 5.27; O -2.63 3.06 6.43; O 3.97 0.74 6.43; O -1.34 -3.81 6.43; O -4.14 0.74 6.44; Ru 1.35 3.90 -6.51; Ru 2.70 -3.12 -6.51; Ru 4.06 -0.78 -6.51; Ru -4.06 -0.78 -6.51; Al 5.41 0.00 5.53; O 6.64 -0.82 4.29; Al -1.35 2.34 7.88; Al -1.35 -2.34 7.88; Al 2.70 0.00 7.88; O -5.40 -1.47 6.44; Ru 5.41 1.56 -6.51; Ru 0.00 0.00 -8.62; Al 0.00 4.68 7.39; Al 4.06 -2.34 7.39; Al 4.06 2.34 7.39; O -1.27 -0.71 8.64; O 1.25 -0.75 8.64; O 0.02 1.45 8.64; Ru -2.70 0.00 -8.62; Ru 1.35 2.34 -8.62; Ru 1.35 -2.34 -8.62; Ru -1.35 -2.34 -8.66; Ru -1.35 2.34 -8.66; Ru 2.70 0.00 -8.66; O -2.81 1.60 8.64; O 2.79 1.64 8.64; O 0.02 -3.24 8.64; O -6.68 0.72 6.44; Ru 6.76 -0.78 -6.51; Al -5.41 0.00 7.88; O 1.25 3.94 8.64; O -4.03 -0.89 8.64; O 2.79 -3.05 8.64; O 4.08 -0.89 8.64; Ru -4.05 2.34 -8.63; Ru 0.00 -4.68 -8.63; Ru 4.06 2.34 -8.63; Al 0.00 0.00 9.96; Al -2.70 0.00 9.71; Al 1.35 2.34 9.71; Al 1.35 -2.34 9.71; Ru 5.41 0.00 -8.62; Ru -5.41 0.00 -8.65; O 5.30 1.60 8.64; Ru 0.01 1.56 -10.68; Ru -1.35 -0.77 -10.68; Ru 1.35 -0.79 -10.68; O -1.39 0.72 10.81; O 1.32 0.84 10.81; O 0.07 -1.57 10.81; Al 0.00 4.68 9.96; Al -4.06 2.34 9.96; Al 4.06 2.34 9.96; O 6.84 -0.71 8.64; Al 5.41 0.00 9.71; Ru -2.71 1.56 -10.68; Ru 2.70 1.57 -10.68; Ru 0.01 -3.13 -10.68; O 0.07 3.12 10.81; O -2.73 -1.50 10.81; O 2.66 -1.62 10.81; Ru 1.35 3.90 -10.68; Ru -4.05 -0.78 -10.68; Ru 2.70 -3.12 -10.68; Ru 4.06 -0.78 -10.68; O -3.99 0.77 10.81; O 2.66 3.07 10.81; O 1.32 -3.84 10.81; O 4.12 0.77 10.81; Al -1.35 2.34 11.42; Al -1.35 -2.34 11.42; Al 2.70 0.00 11.42; Ru 5.40 1.56 -10.68; O 5.38 -1.50 10.81; Al -5.41 0.00 11.42; Ru 6.76 -0.77 -10.68; O 6.72 0.72 10.81"}, "notes_on_the_results": {"doubts": ["Some forms at the interface were set aside, since their host stayed below the clean cell's energy without the guest. So that cell isn't its own lowest form.", "A form at the interface that relaxed about 1.3 eV lower isn't counted, since in it the host took a lower form of its own, whose gain isn't in that figure."]}, "run_times": ["relaxations with the learned potential PET-MAD, which propose the guest's sites, 3 runs (96 to 164 atoms): 186 to 331 s each on 16 vCPUs (AMD EPYC).", "r²SCAN relaxation, 11 runs (96 to 164 atoms): 108 to 1,897 s each on 8 vCPUs (AMD EPYC, Intel Xeon).", "r²SCAN single point, with a search for lower electronic states, in the DFT code, 6 runs (96 to 164 atoms): 428 to 1,147 s each on 16 vCPUs (AMD EPYC, Intel Xeon).", "PBEsol stresses of the perfect crystal, for its lattice, in the DFT code (2 atoms): 13 s on 16 vCPUs (AMD EPYC).", "PBEsol single point, with a search for lower electronic states, in the DFT code, 2 runs (96 atoms): 361 to 845 s each on 8 vCPUs (AMD EPYC, Intel Xeon).", "RPBE stresses of the perfect crystal, for its lattice, in the DFT code (2 atoms): 13 s on 16 vCPUs (AMD EPYC).", "RPBE single point, with a search for lower electronic states, in the DFT code, 2 runs (96 atoms): 391 to 405 s each on 8 vCPUs (AMD EPYC).", "PBEsol single point, with a search for lower electronic states, in the DFT code (164 atoms): 947 s on 16 vCPUs (Intel Xeon).", "PBEsol single point, with a search for lower electronic states, in the DFT code, 2 runs (164 atoms): 27 to 37 s each on one H200.", "RPBE single point, with a search for lower electronic states, in the DFT code (164 atoms): 1,077 s on 16 vCPUs (Intel Xeon).", "RPBE single point, with a search for lower electronic states, in the DFT code, 2 runs (164 atoms): 28 to 42 s each on one H200.", "r²SCAN relaxation (164 atoms): 19 s on one H200.", "r²SCAN relaxation, 3 runs (164 atoms): 331 to 1,116 s each on 16 vCPUs (AMD EPYC, Intel Xeon).", "r²SCAN single point, with a search for lower electronic states, in the DFT code (164 atoms): 70 s on one H200.", "r²SCAN single point, with a search for lower electronic states, in the DFT code, in which at least one calculation stopped for want of memory, 2 runs: 181 to 322 s each on 16 vCPUs (AMD EPYC 9755, Intel Xeon).", "r²SCAN single point, with a search for lower electronic states, in the DFT code, 2 runs (164 atoms): 1,119 to 2,481 s each on 32 vCPUs (Intel Xeon).", "PBEsol single point, with a search for lower electronic states, in the DFT code, 2 runs (164 atoms): 46 to 48 s each on one H100.", "RPBE single point, with a search for lower electronic states, in the DFT code, 2 runs (164 atoms): 39 to 41 s each on one H100."]}